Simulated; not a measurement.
{"material": "amorphous SiO₂/largely crystalline HfO₂ with an oxide layer of 75% Sr and 25% Al", "family": "dipole layers between amorphous silica and largely crystalline hafnia", "design": {"dopant": "Al", "codopant": "Sr", "share": 75}, "added_cations_1e14_per_cm2": {"Al": 1.81, "Sr": 5.44}, "method": "Learned potentials made this structure. NEP89 quenched the two films, and PET-MAD relaxed them, and then, with every mass set to 25 u, melted the middle of the stack at 5000 K, held it at 3200 K for 4.5 ps, cooled it to 1400 K in 9 ps and then to 100 K, and relaxed it. r²SCAN at 500 eV (PAW, Γ point, dipole correction) then relaxed it for up to 12 steps, towards 0.12 eV/Å. Atoms tagged 0 stayed where the potentials put them, and those tagged 2 moved as one body. The undoped stacks' and crystalline oxides' values were calculated beforehand in the DFT code, with the same PAW files. A threshold shift is the vacuum step of a blank, which is the same stack with a layer of HfO₂, less this stack's.", "check_against_measurements": "This method missed its check: for six elements, differences between mean shifts were 0.32 V off, where 0.25 was allowed and predicting no change gives 0.44. That supports a large change's direction, and not its size. The other quantities are unchecked. Measured with Al alone, in other stacks: +40 mV for each 10¹⁴/cm² (Suarez-Segovia et al., IEEE Electron Device Letters), and +0.12 V for 0.56 nm of its oxide (Zheng et al., IEEE Transactions on Electron Devices, 2022). Measured with Sr alone, in other stacks: the most negative of five caps of unknown dose (Kirsch et al., Applied Physics Letters, 2008), whose shifts were 0.25 to 0.6 V in size (Sivasubramani et al., VLSI Symposium 2007).", "limits": "There is no silicon channel, gate metal or fixed charge, and the layer was put at the interface by hand. The potentials have no explicit long-range electrostatics. PET-MAD's energies favour large dipoles more than r²SCAN's do, so it probably exaggerates differences between layers. The slab's free faces can set its gap. The melt's height is fixed by an assumed volume for each oxide, which the added thickness mostly repeats.", "note": "This is one small glass. Its step scatters from glass to glass by 0.6 to 1.2 V, depending on the layer, so only the mean of many is a prediction. A state's shares are as the DFT code divides it among the atoms, and another division would give other shares.", "zero_of_the_shifts": "The blank only adds HfO₂ to HfO₂, which should shift nothing, yet its vacuum step lies 0.26 ± 0.05 V from that of the stack with no layer, for an unknown cause. So the zero of these shifts is unsure by about that much, and those from the blank were mostly more negative than the measured ones.", "threshold_shift_of_all_cells_V": {"mean": -0.864, "standard_error": 0.083, "cells": 128, "mean_from_the_stack_with_no_layer": -0.599}, "r2SCAN": {"vacuum_step_hafnia_less_silica_eV": 0.375, "slab_gap_eV": 3.617, "highest_filled_state_shares": {"O": 0.94, "Si": 0.0, "Hf": 0.05, "Sr": 0.0, "Al": 0.0}, "lowest_empty_state_shares": {"O": 0.66, "Si": 0.21, "Hf": 0.01, "Sr": 0.12, "Al": 0.01}, "threshold_shift_V": -2.002, "largest_force_left_eV_per_angstrom": 0.07, "dopants": {"Al": {"effective_coordination_number": 3.93, "oxygen_bond_angstrom": 1.752, "share_of_its_oxygens_on_Si": 0.71, "share_of_its_oxygens_on_Hf": 0.29}, "Sr": {"effective_coordination_number": 4.83, "oxygen_bond_angstrom": 2.54, "share_of_its_oxygens_on_Si": 0.58, "share_of_its_oxygens_on_Hf": 0.54}}, "Si_O_Si_bridges": 41, "oxygens_on_one_Si": 14, "O_O_bonds": 0}, "structure_from_the_learned_potentials": {"cell_angstrom": [10.5, 10.5, 29.0], "elements": "O O O Si O Si Si Si O O O O O O Si O Si Si O O O O O O Si O Si O O Si Si Si O Si O O O Si Si O O O O O O O O Si O O O Si O Si O O O O O O Si O Si O Si O Si O Si O Si O O O O O O O Hf O O O O O O Hf Hf Hf O Hf O Hf O O Hf O O O O O O O O O O Hf O O Hf O O O O Hf O Hf Hf O O O O Hf O Hf O O Hf O O O Hf Hf O O Hf Hf Hf Hf O Hf Hf O O Hf Sr O Al O Al O O O O Sr Sr Sr Sr O Sr O O", "tags": "10100011111111100111100011000101010111110011101110101110000000100111000011211211212212221111122212121121122211221111222221211221111121222221222111111111111111111", "positions_angstrom": [[5.19, 10.262, 12.477], [4.009, 0.845, 5.786], [4.829, 2.301, 13.404], [4.506, 9.771, 5.901], [3.148, 3.468, 6.254], [2.521, 4.906, 6.85], [3.259, 5.092, 9.825], [9.336, 2.927, 9.272], [9.521, 3.933, 16.086], [10.194, 6.346, 11.408], [10.117, 1.334, 16.043], [10.334, 9.264, 12.372], [1.96, 5.659, 10.581], [5.882, 7.872, 11.431], [8.998, 0.982, 14.808], [4.399, 2.02, 8.147], [7.486, 9.611, 6.093], [4.5, 2.532, 9.676], [9.274, 2.282, 13.787], [4.312, 1.379, 10.782], [7.654, 9.854, 11.793], [7.993, 0.663, 5.952], [10.472, 0.589, 6.336], [8.596, 8.468, 5.679], [6.12, 9.492, 11.39], [7.049, 5.68, 10.248], [9.773, 7.464, 6.234], [3.448, 8.718, 5.19], [9.188, 4.302, 8.364], [4.266, 1.142, 12.422], [3.411, 1.947, 6.849], [8.827, 6.704, 13.974], [0.634, 7.739, 5.345], [0.198, 2.899, 16.441], [2.069, 1.305, 7.507], [2.735, 0.895, 12.807], [1.732, 7.568, 12.565], [8.868, 8.766, 11.803], [1.123, 6.944, 11.178], [8.348, 3.336, 10.526], [2.666, 6.396, 6.142], [0.243, 10.16, 8.732], [9.1, 8.604, 10.167], [3.264, 3.504, 10.123], [6.891, 3.832, 14.98], [9.349, 5.873, 6.162], [5.849, 9.866, 9.824], [0.744, 8.461, 13.599], [1.178, 8.131, 10.01], [8.902, 1.745, 8.23], [5.89, 3.322, 9.772], [9.834, 4.478, 6.875], [4.483, 5.839, 10.535], [6.934, 4.123, 10.721], [0.18, 2.535, 10.049], [1.863, 9.152, 7.03], [10.144, 7.732, 7.811], [6.03, 9.548, 5.32], [9.42, 3.087, 6.07], [0.948, 4.583, 7.024], [9.185, 1.55, 6.63], [3.348, 5.159, 8.208], [5.81, 6.718, 10.292], [7.209, 9.273, 7.656], [2.166, 7.961, 5.916], [6.555, 4.095, 12.248], [10.357, 8.583, 9.16], [10.286, 7.343, 14.402], [1.078, 0.036, 7.392], [4.611, 9.432, 7.499], [5.838, 8.989, 8.454], [5.655, 7.423, 8.842], [7.472, 1.281, 15.334], [3.572, 6.088, 18.476], [1.687, 4.265, 23.757], [3.386, 9.192, 18.516], [7.752, 6.815, 15.217], [4.126, 0.756, 23.807], [6.353, 2.395, 16.568], [2.963, 4.207, 20.023], [1.722, 2.518, 21.801], [3.251, 2.496, 18.191], [1.686, 0.765, 23.754], [6.938, 7.759, 23.758], [8.369, 0.77, 19.913], [5.563, 4.259, 22.284], [0.315, 4.262, 22.282], [8.232, 6.008, 23.382], [0.423, 2.522, 18.026], [7.385, 2.608, 19.717], [8.022, 2.152, 17.773], [1.648, 5.816, 19.554], [5.786, 7.718, 20.097], [4.128, 4.258, 23.808], [5.563, 0.757, 22.285], [9.376, 0.761, 23.81], [1.556, 3.186, 15.642], [1.724, 9.51, 21.8], [5.717, 2.457, 18.557], [9.379, 4.26, 23.807], [8.438, 9.733, 17.8], [0.953, 7.743, 20.023], [9.695, 2.513, 21.992], [0.448, 0.824, 20.097], [0.642, 9.872, 17.989], [8.23, 9.508, 23.383], [9.7, 9.513, 21.994], [4.446, 2.508, 21.994], [7.304, 9.474, 19.589], [5.048, 4.168, 16.716], [6.973, 6.01, 21.799], [9.698, 6.01, 21.988], [0.525, 4.244, 20.177], [4.447, 4.146, 18.709], [8.396, 7.689, 19.538], [6.007, 5.828, 15.856], [8.228, 2.51, 23.385], [4.448, 9.507, 21.992], [6.974, 9.504, 21.801], [6.938, 4.262, 23.755], [1.688, 7.758, 23.751], [4.495, 0.651, 18.618], [1.724, 6.006, 21.796], [9.647, 0.757, 18.29], [2.96, 0.776, 19.941], [4.448, 6.008, 21.992], [0.312, 0.763, 22.284], [5.783, 0.554, 20.168], [4.938, 7.463, 16.226], [1.006, 5.938, 17.712], [1.722, 9.635, 19.639], [1.777, 2.546, 19.661], [9.38, 7.758, 23.804], [8.329, 4.328, 19.593], [0.315, 7.759, 22.279], [5.566, 7.757, 22.285], [2.979, 6.007, 23.38], [2.978, 2.509, 23.383], [4.128, 7.757, 23.808], [7.334, 6.018, 19.746], [2.98, 9.506, 23.382], [6.972, 2.508, 21.802], [6.935, 0.758, 23.755], [4.794, 7.717, 18.266], [10.432, 4.089, 11.938], [8.986, 9.932, 14.544], [8.63, 3.741, 14.609], [5.897, 9.484, 18.11], [5.596, 3.861, 13.639], [4.948, 0.962, 16.527], [9.012, 5.131, 13.629], [8.273, 7.583, 12.731], [5.818, 4.362, 20.177], [1.277, 0.529, 10.982], [2.544, 0.865, 15.31], [2.554, 5.4, 15.91], [9.958, 7.793, 17.45], [4.802, 5.264, 14.324], [6.803, 9.452, 15.741], [1.558, 9.322, 14.608], [6.365, 6.134, 17.961]]}, "structure_after_r2SCAN": {"cell_angstrom": [10.5, 10.5, 29.0], "elements": "O O O Si O Si Si Si O O O O O O Si O Si Si O O O O O O Si O Si O O Si Si Si O Si O O O Si Si O O O O O O O O Si O O O Si O Si O O O O O O Si O Si O Si O Si O Si O Si O O O O O O O Hf O O O O O O Hf Hf Hf O Hf O Hf O O Hf O O O O O O O O O O Hf O O Hf O O O O Hf O Hf Hf O O O O Hf O Hf O O Hf O O O Hf Hf O O Hf Hf Hf Hf O Hf Hf O O Hf Sr O Al O Al O O O O Sr Sr Sr Sr O Sr O O", "tags": "10100011111111100111100011000101010111110011101110101110000000100111000011211211212212221111122212121121122211221111222221211221111121222221222111111111111111111", "positions_angstrom": [[5.151, 10.189, 12.46], [4.009, 0.845, 5.786], [4.765, 2.208, 13.368], [4.506, 9.771, 5.901], [3.148, 3.468, 6.254], [2.521, 4.906, 6.85], [3.272, 5.07, 9.821], [9.345, 2.928, 9.27], [9.389, 3.761, 15.947], [10.155, 6.248, 11.295], [9.991, 1.167, 15.848], [10.348, 9.141, 12.328], [1.945, 5.608, 10.525], [5.887, 7.843, 11.418], [8.879, 0.84, 14.611], [4.399, 2.02, 8.147], [7.486, 9.611, 6.093], [4.524, 2.501, 9.681], [9.178, 2.154, 13.607], [4.316, 1.338, 10.765], [7.637, 9.828, 11.775], [7.993, 0.663, 5.952], [10.472, 0.589, 6.336], [8.596, 8.468, 5.679], [6.109, 9.458, 11.378], [7.039, 5.646, 10.22], [9.773, 7.464, 6.234], [3.448, 8.718, 5.19], [9.188, 4.302, 8.364], [4.216, 1.053, 12.391], [3.411, 1.947, 6.849], [8.76, 6.582, 13.88], [0.634, 7.739, 5.345], [0.071, 2.729, 16.276], [2.069, 1.305, 7.507], [2.686, 0.785, 12.757], [1.691, 7.408, 12.536], [8.84, 8.728, 11.802], [1.079, 6.868, 11.118], [8.367, 3.318, 10.524], [2.666, 6.396, 6.142], [0.243, 10.16, 8.732], [9.085, 8.61, 10.154], [3.314, 3.492, 10.141], [6.807, 3.708, 14.859], [9.349, 5.873, 6.162], [5.837, 9.858, 9.819], [0.713, 8.311, 13.56], [1.164, 8.093, 9.99], [8.902, 1.745, 8.23], [5.929, 3.271, 9.714], [9.834, 4.478, 6.875], [4.477, 5.839, 10.527], [6.941, 4.088, 10.686], [0.202, 2.536, 10.019], [1.863, 9.152, 7.03], [10.144, 7.732, 7.811], [6.03, 9.548, 5.32], [9.42, 3.087, 6.07], [0.948, 4.583, 7.024], [9.185, 1.55, 6.63], [3.348, 5.159, 8.208], [5.814, 6.694, 10.28], [7.209, 9.273, 7.656], [2.166, 7.961, 5.916], [6.496, 4.023, 12.188], [10.347, 8.58, 9.161], [10.223, 7.2, 14.327], [1.078, 0.036, 7.392], [4.611, 9.432, 7.499], [5.838, 8.989, 8.454], [5.655, 7.423, 8.842], [7.35, 1.128, 15.113], [3.465, 5.833, 18.308], [1.578, 3.997, 23.572], [3.277, 8.922, 18.363], [7.669, 6.684, 15.102], [4.017, 0.488, 23.622], [6.224, 2.186, 16.392], [2.861, 3.931, 19.854], [1.614, 2.25, 21.616], [3.119, 2.229, 17.979], [1.577, 0.497, 23.569], [6.83, 7.491, 23.573], [8.271, 0.518, 19.726], [5.455, 3.991, 22.099], [0.207, 3.994, 22.097], [8.123, 5.74, 23.197], [0.313, 2.289, 17.836], [7.262, 2.354, 19.539], [7.887, 1.904, 17.584], [1.55, 5.553, 19.383], [5.68, 7.448, 19.925], [4.02, 3.99, 23.623], [5.455, 0.489, 22.1], [9.268, 0.493, 23.625], [1.417, 3.039, 15.455], [1.616, 9.242, 21.615], [5.585, 2.198, 18.378], [9.271, 3.992, 23.622], [8.337, 9.489, 17.609], [0.849, 7.486, 19.819], [9.586, 2.245, 21.807], [0.344, 0.571, 19.904], [0.547, 9.644, 17.795], [8.121, 9.24, 23.198], [9.591, 9.245, 21.809], [4.338, 2.24, 21.809], [7.211, 9.226, 19.425], [4.938, 3.954, 16.548], [6.865, 5.742, 21.614], [9.589, 5.742, 21.803], [0.424, 3.982, 19.983], [4.321, 3.87, 18.54], [8.284, 7.438, 19.369], [5.934, 5.656, 15.741], [8.12, 2.242, 23.2], [4.34, 9.239, 21.807], [6.866, 9.236, 21.616], [6.83, 3.994, 23.57], [1.579, 7.49, 23.566], [4.397, 0.379, 18.454], [1.616, 5.738, 21.61], [9.538, 0.518, 18.102], [2.865, 0.521, 19.757], [4.34, 5.74, 21.806], [0.204, 0.495, 22.099], [5.689, 0.304, 19.981], [4.825, 7.253, 16.082], [0.898, 5.662, 17.545], [1.611, 9.388, 19.458], [1.658, 2.288, 19.478], [9.271, 7.49, 23.619], [8.215, 4.067, 19.407], [0.207, 7.491, 22.094], [5.458, 7.489, 22.1], [2.871, 5.739, 23.195], [2.87, 2.241, 23.198], [4.02, 7.489, 23.623], [7.234, 5.757, 19.582], [2.871, 9.238, 23.197], [6.863, 2.24, 21.617], [6.827, 0.49, 23.57], [4.684, 7.474, 18.118], [10.502, 4.026, 11.947], [8.883, 9.796, 14.319], [8.527, 3.602, 14.456], [5.795, 9.229, 17.946], [5.511, 3.765, 13.549], [4.862, 0.712, 16.345], [8.944, 5.015, 13.514], [8.243, 7.486, 12.638], [5.713, 4.106, 19.982], [1.134, 0.485, 11.045], [2.431, 0.714, 15.312], [2.52, 5.224, 15.802], [9.867, 7.536, 17.326], [4.689, 5.144, 14.205], [6.704, 9.274, 15.601], [1.523, 9.158, 14.577], [6.28, 5.908, 17.782]]}, "run_times": ["melt and quench of 2 cells with the learned potential PET-MAD, 64 runs (161 atoms): 2,512 to 5,317 s each on 4 vCPUs (AMD EPYC, Intel Xeon).", "r²SCAN relaxation, 128 runs (161 atoms): 124 to 1,238 s each on 16 vCPUs (AMD EPYC, Intel Xeon).", "HSE06 single point, 4 runs (161 atoms): 548 to 778 s each on 16 vCPUs (AMD EPYC, Intel Xeon)."]}